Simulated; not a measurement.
{"fragment": "cyclo[CH(SiI2)CHCHCHCH]", "formula": "SiC5H5I2", "face": "IrSi(011)", "about": "Part of a network of reactions for the thermal atomic layer deposition of IrSi on itself. The slab was cut from the crystal at rev-vdW-DF2's lattice (a = 5.556, b = 3.295, c = 6.265 Å), and is 7.4 Å thick, with its lowest 50% of atoms held and Si outermost. In rev-vdW-DF2 it had the lowest surface energy, by only 1 to 3%, of 38 endings of 9 low-index faces that aren't polar, each in its smallest cell, at chemical potentials midway between those of the film's equilibria with its two neighbouring solids. In rev-vdW-DF2's tests of this slab with Cl, CO and an adatom, a finer k-mesh than the energies' moved an energy of adsorption by up to 0.03 eV (1.6%), and more held layers by 0.07 eV (4.1%), where the percentages are of those energies' mean size.", "method": "Plane-wave PAW DFT. rev-vdW-DF2 made the structures and vibrations, from starts that learned potentials proposed, and r²SCAN+rVV10, optB88-vdW and RPBE are single points on those structures. optB88-vdW is close kin to rev-vdW-DF2, so their agreement shows little, and RPBE has no dispersion, so it binds large fragments too weakly. A star marks what is adsorbed. Each fragment is alone in its cell on a clean face, where a film that grows is crowded and rough. Energies are electronic, with no zero-point energy unless they say so. The slab is Ir48Si48, with its lowest 48 atoms held, in a cell of 1.57 nm² by 25 Å, with a dipole correction. Its k-mesh is 2×2 shifted for structures and 2×2 shifted for energies, which are extrapolated from a Gaussian smearing of 0.2 eV. Each energy had a search for lower electronic states. rev-vdW-DF2's also tested for a magnet, and the other methods have spin only where it found one. Free molecules and solids were relaxed in rev-vdW-DF2 too, in cells and meshes of their own, and each method has one cutoff for them and the slab. Atoms count as bonded within 1.22 times the sum of their covalent radii plus 0.1 Å, and hollows of different stacking aren't told apart. Wavenumbers are with the slab held still, so by the reduced mass the stretch of a bond to one of its atoms is too low, by up to about half where that atom is much the lighter.", "search": "The learned potential PET-MAD relaxed 112 starts, which were made by docking it at random sites. It then tried 96 changes to the lowest. Another learned potential relaxed 144 more starts. DFT relaxed 5 of the proposed structures.", "known_errors": ["Against 9 binding energies of H, O and small molecules on Ru, Rh and Ir, derived from measurements, the mean absolute error was 0.33 eV (29% of the mean size) in rev-vdW-DF2, 0.49 (43%) in r²SCAN+rVV10, 0.33 (29%) in optB88-vdW and 0.29 (25%) in RPBE. In rev-vdW-DF2, all of them were too strong. RPBE's error is mostly that of NH₃ and two alkanes, which it binds too weakly or not at all. In rev-vdW-DF2, 7 differences between them of over 0.2 eV (0.61 on average) were 25% off, and 100% had the right sign. So rev-vdW-DF2 missed our pass mark (0.2 eV and 25%, with differences under 50% off and 85% right in sign). Trends between faces are barely tested. No measured case had a halogen, a precursor or a large ligand, or was on Mo or a compound.", "A random 75 early fragments were searched again, about three times as hard and from another seed. In rev-vdW-DF2 that found a state over 0.1 eV lower (3% of a mean formation energy) in 6 of them, by at most 0.8 eV. The larger ones among them had had about 50 to 65 starts on PET-MAD, where later ones have 112."], "first_starts_that_became_something_else_on_PET-MAD": {"cyclo[CH(SiI)CHCHCHCH]* + I*": 21, "[I][Si]1[CH]2[CH][CH][CH][CH]21* + I*": 5, "cyclo[CCHCH(SiI)CHCH]* + H* + I*": 2, "cyclo[C(SiI2)CHCHCHCH]* + H*": 2, "others": 2}, "formation_energy_eV": {"reaction": "2 HI(g) + SiH4(g) + 5 CH4(g) → cyclo[CH(SiI2)CHCHCHCH]* + 10.5 H2(g)", "rev-vdW-DF2": 1.1, "r²SCAN+rVV10": 1.4, "optB88-vdW": 1.26, "RPBE": 4.21, "range": "3.11 eV, 156% of their mean size (0.30 eV without RPBE)", "signs": "agree"}, "in_rev-vdW-DF2": {"bonded": "Si to 2 Ir; I to 1 Ir; C to 1 Si (×2); C to 1 Ir (×2)", "bonds_to_the_slab_Å": {"Si2–Ir(s)": [2.33, 2.9], "I3–Ir(s)": [3.06], "C6–Si(s)": [1.95], "C8–Ir(s)": [2.48], "C10–Ir(s)": [2.35], "C12–Si(s)": [1.94]}, "own_bonds_Å": {"I1–Si2": 2.56, "Si2–I3": 2.59, "Si2–C4": 1.9, "C4–C6": 1.55, "C6–C8": 1.51, "C8–C10": 1.39, "C4–C12": 1.56, "C10–C12": 1.52}, "bader_charge_e": -0.75, "bader_charges_e": {"I1": -0.4, "Si2": 1.72, "I3": -0.35, "C4": -0.61, "C6": -0.57, "C8": -0.09, "C10": -0.09, "C12": -0.59}, "work_function_eV": {"clean": 4.95, "with_it": 4.56}, "d_band_centre_of_the_bonded_atoms_when_clean_eV": -2.13, "largest_move_of_a_slab_atom_Å": 0.23, "poses_and_their_eV_above_it_on_the_structures_mesh": [["Si to 2 Ir; I to 1 Ir; C to 1 Si (×2); C to 1 Ir (×2)", 0.0], ["I to 1 Ir; Si to 1 Ir; I to 1 Si; C to 1 Si (×2); C to 1 Ir (×2)", 0.39], ["I to 1 Ir; Si to 2 Ir; I to 1 Si; C to 1 Si (×2)", 0.46], ["I to 1 Si (×2); Si to 1 Ir and 1 Si; C to 1 Ir (×2); C to 1 Si (×2)", 0.56]], "structure_Å": "I1 0.00 0.00 2.63; Si2 -0.56 2.18 1.42; I3 1.21 3.87 2.23; C4 -2.06 2.78 2.43; H5 -1.86 2.76 3.51; C6 -3.25 1.85 2.05; H7 -3.48 1.08 2.80; C8 -4.37 2.80 1.73; H9 -5.42 2.50 1.73; C10 -3.92 4.11 1.62; H11 -4.58 4.98 1.63; C12 -2.45 4.22 1.97; H13 -2.22 4.99 2.73; Ir(s) -1.20 2.41 -0.81; Ir(s) 0.86 0.52 -0.49; Ir(s) 0.50 4.92 -0.56; Si(s) -3.14 1.20 0.21; Ir(s) -3.90 3.41 -0.63; Si(s) -1.83 4.64 0.18"}, "doubts": ["Some of these results are doubtful; see the notes after them."], "notes_on_the_results": {"doubts": ["In DFT 1 of its 5 starts didn't stay whole, and the lowest of those became cyclo[CH(SiI)CHCHCHCH]* + I*, so this minimum may be a high and short-lived one, whose energy is no guide to how strongly the face binds it."]}, "run_times": ["a search for a fragment's poses with the learned potential PET-MAD (109 atoms): 1,337 s on 16 vCPUs (Intel Xeon).", "relaxations with a learned potential, and not DFT (109 atoms): 23 s on one shared H100.", "rev-vdW-DF2 relaxation of a slab, 6 runs (96 to 109 atoms): 55 to 349 s each on 16 vCPUs (AMD EPYC, Intel Xeon).", "rev-vdW-DF2 single point on a slab, with a search for lower electronic states, 3 runs (96 to 109 atoms): 29 to 293 s each on 16 vCPUs (AMD EPYC).", "r²SCAN+rVV10 single point on a slab, with a search for lower electronic states, 2 runs (96 to 109 atoms): 116 to 169 s each on 16 vCPUs (AMD EPYC).", "optB88-vdW single point on a slab, with a search for lower electronic states, 2 runs (96 to 109 atoms): 31 to 45 s each on 16 vCPUs (AMD EPYC).", "RPBE single point on a slab, with a search for lower electronic states, 2 runs (96 to 109 atoms): 21 to 33 s each on 16 vCPUs (AMD EPYC).", "rev-vdW-DF2 force constants of an adsorbate by finite differences in the DFT code, 3 runs (109 atoms): 572 to 843 s each on 16 vCPUs (AMD EPYC, Intel Xeon)."]}